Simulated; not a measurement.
{"formula": "Ca2AuZn4Si3", "space_group": "P-4m2", "property": "vacancy", "of": {"defect": "Zn vacancy", "site": ["Zn", "2g", 0, 0.5, 0.857], "charge": 0}, "method": {"name": "r²SCAN supercell, relaxed in a fixed cell", "program": "dft", "known_error": "In 25 pure metals the vacancy's energy was 0.3 eV from the measured one on average and up to 1.1 eV off; no alloy or metallic compound was checked, and of magnetic compounds only two oxides, whose O vacancies were 0.3 and 0.9 eV too high."}, "notes": ["It is in a supercell of 80 atoms that repeats every 11.6 Å.", "Its cell was run without spin, so no moment was looked for.", "In the compound the chemical potential of Zn is at most its element's, and wherever it is lower, the vacancy costs less by as much.", "An element's sites are numbered in the order in which the structure lists them.", "The values leave out spin–orbit coupling."], "values": {"formation_energy_with_its_atom_put_in_its_element_eV": 0.82, "the_same_with_no_atom_moved_eV": 1.25, "element_as": "hcp Zn (space group P6_3/mmc)", "change_of_net_moment_muB": null}, "structure": {"cell": {"a": 4.103, "c": 10.743}, "sites": [["Ca", "2g", 0, 0.5, 0.2522], ["Au", "1a", 0, 0, 0], ["Zn", "1c", 0.5, 0.5, 0.5], ["Zn", "1d", 0, 0, 0.5], ["Zn", "2g", 0, 0.5, 0.857], ["Si", "1b", 0.5, 0.5, 0], ["Si", "2g", 0, 0.5, 0.6351]], "relaxed_in": "r²SCAN", "starting_structure": "a calculated one from the Alexandria database"}, "ground_state": {"method": "r²SCAN", "program": "dft", "energy_above_hull_meV_per_atom": 66, "magnetic_order": "none"}, "notes_on_the_results": {"notes": ["Of the sites that DFT relaxed, the cheapest is Zn3.", "Relaxing moves the nearest atoms: 3 Si by between 0.08 Å inwards and 0.12 Å outwards; 2 Au by 0.56 Å inwards. The only distance that shortens by 0.4 Å or more, to under 3.6 Å, is Au–Au, from 4.10 to 2.98 Å.", "A learned potential (PET-OMat) gave DFT its first guesses, and found no other low minimum by pushing the atoms around this vacancy. From the undistorted crystal, DFT reached the same energy. Also relaxed: Zn1, 0.46 eV higher (its largest move is Ca's 0.10 Å); Zn2, 0.51 eV higher (its largest move is Ca's 0.09 Å). That comparison is only on the relaxation's coarser k-points."]}, "run_times": {"this_property": ["The learned potential PET-OMat, relaxations of a supercell with a vacancy (79 atoms, 3 defect positions): 41 s on 16 vCPUs (Intel Xeon).", "r²SCAN relaxation in a fixed cell, 5 runs (16 k-points): from 39 s (79 atoms, 4 steps) to 2.1 min (79 atoms, 5 steps) on 16 vCPUs, summing to 6.7 min.", "r²SCAN single point, 2 runs (10 atoms): 14 s (128 k-points) and 42 s (1,000 k-points) on 4 vCPUs (Intel Xeon).", "r²SCAN single point, 4 runs (79 atoms): from 45 s (16 k-points) to 6.8 min (5×5×5 k-mesh) on 16 vCPUs (Intel Xeon), summing to 9.4 min.", "Together these used 4.5 vCPU-hours.", "Its runs, timed or not, include those on the perfect crystal, but not any shared ones behind its element's energy."]}}